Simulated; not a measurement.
{"material": "Ba", "space_group": "Cmcm (63)", "method": "Plane-wave PAW DFT in our DFT code, on a perfect, fully ordered crystal, which may really be disordered, or stable only at another pressure or temperature. The main method, r²SCAN, relaxed it at 0 K within its space group, and searched its primitive cell for a lower electronic or magnetic state. Its Fermi surface is in r²SCAN, PBEsol, LAK (the meta-GGA of Lebeda, Aschebrock and Kümmel), HSE06 and r²SCAN with spin–orbit coupling, all from that structure and any moments, with no further search. Spin–orbit coupling is left out unless it's named. The interpolated bands were cut into sheets at a row of energies, for a thermal mean at 295 K, and Chambers's formula was summed over the electrons' semiclassical orbits on them, without magnetic breakdown. Except in any section on phonons, the scattering isn't calculated. Every state is assumed to have either the same mean free path λ or the same relaxation time, whose size then cancels from the weak-field Hall coefficient.", "definitions": "The Hall tensor R is that of E = (R B) × J, and is negative for electrons. Its mean is a third of its trace. The Hall density is 1/|eR|, from that mean, and counts the carriers only for a single round pocket. ρλ is the resistivity times an equal path, and its mean is that of the mean conductivity. The Hall mobility is the size of the mean R over the mean resistivity, so in an anisotropic metal it mixes directions. It's left out where the anisotropy is extreme, or puts it above the mobility for every choice of axes. The ballistic conductance is per area of the named plane. x lies along a, y in the plane of a and b, and z at right angles to both.", "tests": "Our tests, as shares of a Hall tensor's largest component (or of 0.5e-10 m³/C, if that is more), for assumed scattering: in the main method, finer meshes and sheets moved about 4,000 metals' tensors at 0 K by a median 0.3%, about one in 100 by over 10%, and the worst by 56%. Our own sum over the triangles stands in for the orbits where the usual sheets failed, where ρλ differs over tenfold between directions, or where the tensors at 0 and 295 K lie very far apart. In PBEsol, VASP with BoltzTraP2 repeated 131 cells of up to 8 atoms within a median 2.5% for equal paths and 5% for equal times, though a tenth were over about 20% off, and the worst 73%. The finer settings moved the mean transverse magnetoresistance at 100 T nm by a median 0.3% of itself and up to 20%, where it's over 0.001%. HSE06's k-mesh is twice as coarse as the others', and neither it nor the phonons' meshes were tested.", "lab_check": "Our Hall coefficients missed their lab check, which was fixed beforehand for equal paths. In 16 nonmagnetic elements at room temperature, the main method's differed from the measured ones by a median 59%, and had the wrong sign in 5 of the 14 that aren't near zero. For equal times they differed by 41%, with one of those signs wrong and another value near zero, and with the phonons' own scattering by 24% (in 15), with none wrong. Most of the measurements were taken at second hand, and one doubtful one was left out.", "series": ["Elemental metals: Hall coefficients"], "doubts": ["Some of these results are doubtful; see the notes after them."], "with_the_phonons'_scattering": {"method": "The linearised Boltzmann equation was solved at 295 K, at each functional's own 0 K lattice and without spin–orbit coupling, with harmonic phonons and their couplings from density-functional perturbation theory. It leaves out thermal expansion, anharmonicity, defects and all other scattering. The mean free path is ρλ over the resistivity, averaged over three axes.", "doubts": ["Some of these results are doubtful; see the notes after them."], "by_method": {"PBEsol": {"Hall_coefficient_1e-10_m3_C": {"field along a": 5.37, "field along b": 5.35, "field along c": 13.6, "mean": 8.12}, "resistivity_uohm_cm": {"along a": 55.2, "along b": 55.1, "along c": 81.6, "mean": 61.8}, "mean_free_path_nm": 4.1, "Hall_mobility_cm2_V_s": 13.0, "cell_lengths_A": [4.343, 7.522, 7.098]}}, "no_result": {"r²SCAN": "Its harmonic phonons have imaginary modes, of up to 1.5i meV, beside which the scattering has no converged value.", "RPBE": "It's a magnet in this functional, so this wasn't calculated."}, "the_resistivity's_lab_check": "This method passed its lab check on elemental metals. At room temperature the main method differed from the measured phonon-limited resistivities of 7 nonmagnetic cubic metals by 8% on average (6 too low), and gave no value for one hexagonal one. In the one magnet, whose scattering by spins it leaves out, it was 55% too low. It differed from less certain values for Ru by 13% on average (all too low).", "notes_on_the_results": {"doubts": ["In PBEsol the program warned that its phonons hadn't converged with their meshes."]}}, "Hall_coefficient_at_295_K_for_assumed_scattering_1e-10_m3_C": {"r²SCAN": {"equal_mean_free_paths": {"field along a": 1.96, "field along b": 8.19, "field along c": 24.4, "mean": 11.5}, "equal_relaxation_times": {"field along a": 5.09, "field along b": 7.28, "field along c": 35.7, "mean": 16.0}}, "PBEsol": {"equal_mean_free_paths": {"field along a": 0.872, "field along b": 8.79, "field along c": 26.1, "mean": 11.9}, "equal_relaxation_times": {"field along a": 6.26, "field along b": 11.4, "field along c": 36.9, "mean": 18.2}}, "LAK": {"equal_mean_free_paths": {"field along a": 1.82, "field along b": 7.97, "field along c": 23.8, "mean": 11.2}, "equal_relaxation_times": {"field along a": 4.46, "field along b": 4.87, "field along c": 26.2, "mean": 11.8}}, "HSE06": {"equal_mean_free_paths": {"field along a": 4.92, "field along b": 10.0, "field along c": 32.4, "mean": 15.8}, "equal_relaxation_times": {"field along a": 8.83, "field along b": 8.18, "field along c": 49.6, "mean": 22.2}}, "r²SCAN with spin–orbit coupling": {"equal_mean_free_paths": {"field along a": 2.28, "field along b": 7.77, "field along c": 25.8, "mean": 11.9}, "equal_relaxation_times": {"field along a": 4.32, "field along b": 5.57, "field along c": 36.7, "mean": 15.5}}}, "its_mean_for_equal_paths": {"sign": "All 5 methods with a value have it positive, though they share that assumption.", "range_across_methods_1e-10_m3_C": 4.6, "as_percent_of_their_mean_size": 37.0}, "from_that_mean": {"r²SCAN": {"sign": "as of holes", "Hall_density_1e22_per_cm3": 0.542, "Hall_density_per_atom": 0.359, "Hall_mobility_for_each_nm_of_path_cm2_V_s": 3.54}, "PBEsol": {"sign": "as of holes", "Hall_density_1e22_per_cm3": 0.524, "Hall_density_per_atom": 0.347, "Hall_mobility_for_each_nm_of_path_cm2_V_s": 3.62}, "LAK": {"sign": "as of holes", "Hall_density_1e22_per_cm3": 0.558, "Hall_density_per_atom": 0.369, "Hall_mobility_for_each_nm_of_path_cm2_V_s": 3.35}, "HSE06": {"sign": "as of holes", "Hall_density_1e22_per_cm3": 0.395, "Hall_density_per_atom": 0.261, "Hall_mobility_for_each_nm_of_path_cm2_V_s": 4.3}, "r²SCAN with spin–orbit coupling": {"sign": "as of holes", "Hall_density_1e22_per_cm3": 0.522, "Hall_density_per_atom": 0.346, "Hall_mobility_for_each_nm_of_path_cm2_V_s": 3.56}}, "by_band_in_r²SCAN_for_equal_paths": {"about": "The bands near the Fermi level, upwards in energy, but for those with next to no part. Two that a screw axis sticks together on a face of the zone count as one.", "bands": [{"percent_of_the_conductivity": 62.5, "part_of_the_mean_Hall_coefficient_1e-10_m3_C": 19.4}, {"percent_of_the_conductivity": 37.5, "part_of_the_mean_Hall_coefficient_1e-10_m3_C": -7.88}]}, "magnetoresistance": {"about": "The rise of the resistivity in a field, in % and to no finer than 0.001, for equal paths. It depends only on the field times the path. A mean is over fields and currents along x, y and z. These values have no lab check.", "transverse_mean": {"r²SCAN": {"100 T nm": 2.2, "1000 T nm": 71.0}, "PBEsol": {"100 T nm": 2.3, "1000 T nm": 74.0}, "LAK": {"100 T nm": 2.3, "1000 T nm": 74.0}, "HSE06": {"100 T nm": 2.7, "1000 T nm": 78.0}, "r²SCAN with spin–orbit coupling": {"100 T nm": 2.0, "1000 T nm": 70.0}}, "longitudinal_mean": {"r²SCAN": {"100 T nm": 0.57, "1000 T nm": 12.0}, "PBEsol": {"100 T nm": 0.6, "1000 T nm": 13.0}, "LAK": {"100 T nm": 0.53, "1000 T nm": 10.0}, "HSE06": {"100 T nm": 0.73, "1000 T nm": 16.0}, "r²SCAN with spin–orbit coupling": {"100 T nm": 0.45, "1000 T nm": 11.0}}, "in_r²SCAN_at_100_T_nm": {"field along x": {"current along x": 0.6, "current along y": 1.4, "current along z": 1.6}, "field along y": {"current along x": 1.9, "current along y": 0.59, "current along z": 1.7}, "field along z": {"current along x": 3.5, "current along y": 3.0, "current along z": 0.51}}}, "Fermi_surface": {"r²SCAN": {"rho_lambda_1e-16_ohm_m2": {"along a": 31.7, "along b": 34.9, "along c": 31.2, "mean": 32.5}, "mean_speed_1e5_m_s": 2.99, "ballistic_conductance_1e15_S_m2": {"(001)": 0.225, "(100)": 0.227, "(010)": 0.215, "(110)": 0.226, "(101)": 0.238, "(011)": 0.234, "(111)": 0.237}}, "PBEsol": {"rho_lambda_1e-16_ohm_m2": {"along a": 30.8, "along b": 35.7, "along c": 32.7, "mean": 33.0}, "mean_speed_1e5_m_s": 2.83, "ballistic_conductance_1e15_S_m2": {"(001)": 0.214, "(100)": 0.23, "(010)": 0.212, "(110)": 0.226, "(101)": 0.24, "(011)": 0.229, "(111)": 0.236}}, "LAK": {"rho_lambda_1e-16_ohm_m2": {"along a": 35.6, "along b": 35.5, "along c": 29.7, "mean": 33.4}, "mean_speed_1e5_m_s": 3.11, "ballistic_conductance_1e15_S_m2": {"(001)": 0.228, "(100)": 0.207, "(010)": 0.209, "(110)": 0.21, "(101)": 0.226, "(011)": 0.233, "(111)": 0.226}}, "HSE06": {"rho_lambda_1e-16_ohm_m2": {"along a": 37.2, "along b": 40.9, "along c": 32.9, "mean": 36.7}, "mean_speed_1e5_m_s": 3.32, "ballistic_conductance_1e15_S_m2": {"(001)": 0.208, "(100)": 0.201, "(010)": 0.185, "(110)": 0.197, "(101)": 0.207, "(011)": 0.212, "(111)": 0.206}}, "r²SCAN with spin–orbit coupling": {"rho_lambda_1e-16_ohm_m2": {"along a": 32.9, "along b": 35.7, "along c": 32.2, "mean": 33.5}, "mean_speed_1e5_m_s": 2.91, "ballistic_conductance_1e15_S_m2": {"(001)": 0.217, "(100)": 0.219, "(010)": 0.21, "(110)": 0.219, "(101)": 0.23, "(011)": 0.227, "(111)": 0.229}}}, "at_0_K": {"Hall_coefficient_1e-10_m3_C": {"r²SCAN": {"equal_mean_free_paths": {"field along a": 3.45, "field along b": 11.1, "field along c": 23.3, "mean": 12.6}, "equal_relaxation_times": {"field along a": 5.59, "field along b": 8.8, "field along c": 35.7, "mean": 16.7}}}, "largest_change_of_a_component_with_finer_meshes_and_sheets_in_r²SCAN": {"equal_mean_free_paths": {"1e-10_m3_C": 0.041, "percent_of_the_largest_component": 0.2}, "equal_relaxation_times": {"1e-10_m3_C": 0.066, "percent_of_the_largest_component": 0.2}}}, "copper_calculated_likewise": {"Hall_coefficient_at_295_K_1e-10_m3_C": {"with_the_phonons'_scattering": {"r²SCAN": -0.399, "PBEsol": -0.389, "RPBE": -0.477}, "equal_mean_free_paths": {"r²SCAN": -0.357, "PBEsol": -0.358, "LAK": -0.35, "HSE06": -0.375}, "equal_relaxation_times": {"r²SCAN": -0.452, "PBEsol": -0.453, "LAK": -0.444, "HSE06": -0.472}}, "transverse_magnetoresistance_at_100_T_nm_percent": {"r²SCAN": 0.027, "PBEsol": 0.027, "LAK": 0.027, "HSE06": 0.028}}, "structure_in_r²SCAN": {"conventional_cell": {"lengths_A": [4.4269, 8.0103, 7.4662], "angles_deg": [90.0, 90.0, 90.0]}, "primitive_vectors_A": [[2.2134, -4.0052, 0.0], [2.2134, 4.0052, 0.0], [0.0, 0.0, 7.4662]], "fractional_sites": [["Ba", 0.8494, 0.1506, 0.25], ["Ba", 0.1506, 0.8494, 0.75]]}, "notes_on_the_results": {"doubts": ["In r²SCAN the search found a spin-polarised state 86 meV an atom lower, with next to no net moment on any atom. It wasn't taken, so the values are those of the state without spin. r²SCAN tends to overstate metals' magnetism, so the real crystal may have no such state.", "In HSE06 the program warned of a possible lower state, with a gap or unpaired spins, though true metals can get that warning too. None was searched for.", "Its lattice has imaginary harmonic phonons at 295 K in r²SCAN, of up to 1.5i meV. Whether the real crystal keeps this structure wasn't calculated. In r²SCAN the program warned that its phonons hadn't converged with their meshes."]}, "run_times": ["r²SCAN relaxation of the crystal, with a search for lower electronic states, in our DFT code (2 atoms): 207 s on 32 vCPUs (AMD EPYC 9755).", "r²SCAN Fermi sheets at 295 K, with their orbits in a magnetic field, in our DFT code (2 atoms): 90 s on 16 vCPUs (Intel Xeon).", "r²SCAN Fermi sheets at 0 K, with their orbits in a magnetic field, in our DFT code, 2 runs (2 atoms): 10 to 33 s each on 16 vCPUs (AMD EPYC, Intel Xeon).", "PBEsol Fermi sheets at 295 K, with their orbits in a magnetic field, in our DFT code (2 atoms): 42 s on 16 vCPUs (AMD EPYC).", "LAK Fermi sheets at 295 K, with their orbits in a magnetic field, in our DFT code (2 atoms): 52 s on 16 vCPUs (Intel Xeon).", "HSE06 Fermi sheets at 295 K, with their orbits in a magnetic field, in our DFT code (2 atoms): 125 s on 16 vCPUs (Intel Xeon).", "r²SCAN with spin–orbit coupling Fermi sheets at 295 K, with their orbits in a magnetic field, in our DFT code (2 atoms): 147 s on 16 vCPUs (Intel Xeon).", "r²SCAN phonons and their Hall coefficient, in our DFT code (2 atoms): 711 s on 32 vCPUs (AMD EPYC).", "PBEsol relaxation of the crystal, with a search for lower electronic states, in our DFT code (2 atoms): 36 s on 32 vCPUs (AMD EPYC).", "PBEsol phonons and their Hall coefficient, in our DFT code (2 atoms): 425 s on 32 vCPUs (Intel Xeon).", "RPBE relaxation of the crystal, with a search for lower electronic states, in our DFT code, 2 runs (2 atoms): 123 to 166 s each on 32 vCPUs (AMD EPYC, Intel Xeon)."]}